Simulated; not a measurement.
{"formula": "ScPt2Al", "space_group": "Fm-3m", "property": "Raman spectrum", "method": {"name": "harmonic modes at Γ, from force constants by perturbation theory in r²SCAN", "program": "The DFT code, with our own scripts for the modes and their symmetries", "known_error": "In our tests on 8 metals, half of 23 measured Raman lines were met within 2.1%, but three were 13 to 15% off."}, "notes": ["The lines' areas aren't calculated.", "The k-points can move a metal's low modes far: in our tests a denser mesh raised one by half in one metal, and made a large imaginary one real in another.", "Wavevectors q are in the reciprocal axes of the conventional cell.", "The values leave out spin–orbit coupling."], "caution": "Some of these results are doubtful; see the notes after them.", "structure": {"cell": {"a": 6.351}, "sites": [["Sc", "4a", 0, 0, 0], ["Pt", "8c", 0.25, 0.25, 0.25], ["Al", "4b", 0.5, 0.5, 0.5]], "relaxed_in": "r²SCAN", "starting_structure": "a calculated one from the Materials Cloud three-dimensional crystals database, as copied in the data set Massive Atomic Diversity"}, "values": {"lines_allowed_by_symmetry": 1, "strongest_line_cm-1": 62, "strongest_line_percent_of_area": null, "strongest_line_efficiency_1e-9_per_cm_per_sr": null, "total_efficiency_1e-9_per_cm_per_sr": null, "lines": [{"frequency_cm-1": 62, "symmetry": "T2g", "kinetic_energy_and_motion": "Pt 100%"}], "optical_modes_by_where_symmetry_allows_them": {"Raman": "T2g", "infrared": "2T1u"}}, "ground_state": {"method": "r²SCAN", "program": "dft", "energy_above_hull_meV_per_atom": 80, "magnetic_order": "none"}, "notes_on_the_results": {"notes": ["In r²SCAN the crystal has no gap, so any laser would be in resonance.", "Its harmonic spectrum, by frozen waves, has a mode of 43i cm⁻¹ at q = (1/2, 1/2, 0), so the crystal may distort at 0 K, and all of this is for the undistorted structure.", "The remaining notes are on the crystal's structure and ground state.", "Another structure of this formula, one from OQMD in space group P6_3/mmc, lies 65 meV per atom below the crystal."]}, "run_times": {"this_property": ["r²SCAN DFPT Γ-point phonons with their ground state (4 atoms, 15×15×15 k-mesh): 1.8 min on 16 vCPUs (AMD EPYC)."]}}